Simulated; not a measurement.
{"formula": "Y2PdAl8", "space_group": "P4/mmm", "property": "surface energy and work function", "of": {"face": "(0 0 1)", "terminations": ["2 Al, with Y at 2.10 Å beneath it as cut", "Y, with Al at 0.09 Å beneath it as cut"]}, "method": {"name": "r²SCAN on a slab", "program": "dft", "known_error": "In our r²SCAN tests, work functions were 0.2 eV too low on average and up to 0.7 (37 faces of 16 crystals), and five elements' mean surface energies within 21% of measurement; compounds' are untested."}, "notes": ["The surface stress is rough: in our test on one face of a metal, it went from 0.8 to 1.9 N/m with the mesh and the thickness.", "The cut breaks 21.8 Al–Al (3.06 Å) and 21.8 Y–Al (3.00 Å) bonds per nm², for the two new faces together.", "The slab's two sides differ, so its energy and stress are their means, and any pair of numbers is in the order of the terminations.", "The slab is bare and stoichiometric. A learned potential (PET-OMat) chose its cut and starting positions, from which r²SCAN relaxed it, with its middle held. A reconstruction may have been missed, and no other thickness was tried."], "values": {"mean_surface_energy_J_per_m2": 1.22, "work_function_eV": [4.38, 3.05], "mean_tensile_surface_stress_averaged_over_directions_N_per_m": 1.9, "outer_atoms_move_out_from_slab_middle_A": [{"Al": 0.08}, {"Y": 0.06}]}, "structure": {"cell": {"a": 4.285, "c": 11.123}, "sites": [["Y", "2g", 0, 0, 0.3115], ["Pd", "1a", 0, 0, 0], ["Al", "2e", 0, 0.5, 0.5], ["Al", "2h", 0.5, 0.5, 0.3034], ["Al", "4i", 0, 0.5, 0.1243]], "relaxed_in": "r²SCAN", "starting_structure": "a calculated one from the Alexandria database", "slab": {"atoms": 11, "thickness_A": 11.1, "surface_cell": {"a": 4.29, "b": 4.29, "gamma": 90.0}}}, "ground_state": {"method": "r²SCAN", "program": "dft", "energy_above_hull_meV_per_atom": 33, "magnetic_order": "none"}, "notes_on_the_results": {"notes": ["Another cut of this face gives 1.28 J/m², as the mean of its two sides."]}, "run_times": {"this_property": ["The learned potential PET-OMat, first guess at the structure, which DFT may not use (11 atoms): 10 s on 4 vCPUs (AMD EPYC).", "The learned potential PET-OMat, screening and relaxations of candidate slabs, 3 runs (at most 112 atoms): from 43 s (1 face) to 4.9 min (13 faces) on 16 vCPUs, summing to 6.3 min.", "r²SCAN relaxation in a fixed cell, 4 runs (cell with vacuum): from 9 s (11 atoms, 81 k-points, 4 steps) to 68 s (66 atoms, 20 k-points, 6 steps) on 16 vCPUs (AMD EPYC), summing to 2.5 min.", "r²SCAN single point, 7 runs: from 7 s (11 atoms, 1,014 k-points) to 53 s (55 atoms, 36 k-points, cell with vacuum) on 16 vCPUs (AMD EPYC), summing to 3.1 min.", "r²SCAN single point (11 atoms, 169 k-points, cell with vacuum): 17 s on 4 vCPUs (AMD EPYC).", "Together these used 3.2 vCPU-hours.", "These runs were for 4 cuts of its faces together."]}}